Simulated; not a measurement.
{"formula": "C24H24N2O2", "space_group": "P-1", "property": "band gap", "method": {"name": "HSE06, without phonons or spin–orbit coupling, but for the values that name the coupling", "program": "dft", "known_error": ""}, "notes": ["Coordinates of k are in the reciprocal axes of the conventional cell."], "structure": {"cell": {"a": 4.513, "b": 9.186, "c": 11.889, "alpha": 104.78, "beta": 96.89, "gamma": 97.6}, "sites": [["C", "2i", 0.0017, 0.2577, 0.4558], ["C", "2i", 0.068, 0.3487, 0.296], ["C", "2i", 0.1164, 0.8261, 0.4707], ["C", "2i", 0.1186, 0.7647, 0.6588], ["C", "2i", 0.2576, 0.0121, 0.8144], ["C", "2i", 0.2683, 0.3829, 0.4927], ["C", "2i", 0.3117, 0.4384, 0.3956], ["C", "2i", 0.3731, 0.8778, 0.7352], ["C", "2i", 0.3953, 0.2617, 0.9735], ["C", "2i", 0.4121, 0.3862, 0.707], ["C", "2i", 0.4554, 0.4434, 0.6021], ["C", "2i", 0.4861, 0.87, 0.1038], ["H", "2i", 0.102, 0.9676, 0.8666], ["H", "2i", 0.1252, 0.0662, 0.7584], ["H", "2i", 0.1805, 0.3862, 0.7249], ["H", "2i", 0.2668, 0.3204, 0.9203], ["H", "2i", 0.242, 0.2208, 0.0276], ["H", "2i", 0.3294, 0.8274, 0.1563], ["H", "2i", 0.3539, 0.9251, 0.0482], ["H", "2i", 0.4203, 0.6548, 0.9675], ["H", "2i", 0.4333, 0.5444, 0.2149], ["H", "2i", 0.4518, 0.2682, 0.6902], ["H", "2i", 0.527, 0.9216, 0.6826], ["H", "2i", 0.4973, 0.822, 0.7924], ["O", "2i", 0.0179, 0.3629, 0.1971], ["N", "2i", 0.2179, 0.8947, 0.4109]], "relaxed_in": "r²SCAN+rVV10", "starting_structure": "a measured one from the Crystallography Open Database"}, "values": {"band_gap_eV": 1.62, "gap_type": "indirect", "valence_top_at": "zone-boundary point k = (0.5, −0.5, 0)", "conduction_bottom_at": "zone-boundary point k = (0, 0, 0.5)", "least_direct_gap_eV": 1.95, "least_direct_gap_at": "zone-boundary point k = (0.5, −0.5, 0)", "band_gap_with_spin_orbit_eV": 1.62}, "ground_state": {"method": "r²SCAN+rVV10", "program": "dft", "energy_above_hull_meV_per_atom": 193, "band_gap_eV": 0.92, "magnetic_order": "none"}, "notes_on_the_results": {"notes": ["Spin–orbit coupling doesn't change the gap in r²SCAN on this structure, and so is taken not to change HSE06's.", "The remaining notes are on the crystal's structure and ground state.", "Its volume ends 9% smaller than in the measured structure from which it began. The calculation leaves out thermal and zero-point expansion."]}, "run_times": {"this_property": ["HSE06 single point with band energies (52 atoms, 36 k-points, bands at 6 k-points): 55 s on 32 vCPUs (Intel Xeon).", "r²SCAN single point, 2 runs (52 atoms): 8 s (96 k-points) and 9 s (24 k-points) on 16 vCPUs.", "r²SCAN single point with band energies, 2 runs (52 atoms, 60 k-points): 7 s (bands at 30 k-points) and 48 s (bands at 188 k-points) on 16 vCPUs.", "r²SCAN+SOC single point with band energies (52 atoms, 36 k-points, with a search for the band edges over many further k-points): 38 s on 16 vCPUs (Intel Xeon).", "Together these used 59 vCPU-minutes.", "Of these, the runs added for a study of the band edges with spin–orbit coupling (methods run: r²SCAN, r²SCAN+SOC) used 29 vCPU-minutes.", "A calculation may also rest on runs that weren't added for it."]}}